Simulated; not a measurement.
{"formula": "Sc3Fe2Si3", "space_group": "Cmcm", "property": "dilute substitutional solute", "of": {"solute": "P"}, "method": {"name": "r²SCAN supercell, relaxed in a fixed cell and corrected for its strain", "program": "dft", "known_error": "In pure non-magnetic metals, plain r²SCAN missed 22 measured heats of solution by 0.13 eV on average and up to 0.5, 32 changes of volume by 0.6 Å³ and up to 3.8, with transition metals' the worst, and 18 bindings with a vacancy by 0.07 eV and up to 0.2, and all three heats at saturation were 0.3 to 0.7 eV too high; no compound was checked; no magnet was checked in this functional."}, "notes": ["One atom of P took the place of one of Si or Fe or Sc in an antiferromagnetic supercell of 80 atoms that repeats every 9.9 Å, and the atoms were relaxed in the fixed cell. Each of five unlike sites was calculated.", "An element's sites are numbered in the order in which the structure lists them.", "The remaining notes are on the crystal's structure and ground state.", "r²SCAN puts the magnetic metals Cr, Fe and Co too low in energy beside many of their compounds, so one that has been made can seem unstable, most of all where that element is among its competing phases.", "r²SCAN can give a metal moments that are too large, or that the real one lacks, and can choose the wrong order."], "structure": {"cell": {"a": 3.964, "b": 9.935, "c": 13.013}, "sites": [["Sc", "4c", 0, 0.1347, 0.25], ["Sc", "8f", 0, 0.417, 0.1129], ["Fe", "8f", 0, 0.2849, 0.583], ["Si", "4c", 0, 0.8297, 0.25], ["Si", "8f", 0, 0.1137, 0.0403]], "relaxed_in": "r²SCAN", "starting_structure": "a calculated one from the Materials Project"}, "values": {"replaces": "Si", "site": ["Si", "4c", 0, 0.8297, 0.25], "heat_of_solution_from_its_element_eV": -2.37, "chemical_potential_of_the_replaced_atom_for_that_heat_from_its_element_eV": -1.07, "heat_of_solution_at_saturation_eV": 0.3, "change_of_volume_Å3_per_solute_atom": -4.1}, "ground_state": {"method": "r²SCAN", "program": "dft", "energy_above_hull_meV_per_atom": 4, "magnetic_order": "antiferromagnetic"}, "notes_on_the_results": {"notes": ["Its heat of solution on Si1 is −2.37 eV, counted from black P (space group Cmce; measured enthalpies usually start from red P or else from white P, which lies higher), so dissolving it gives off heat. That is for the growth of the host that favours the solute most, with a chemical potential, counted from the element at 0 K, of −1.07 eV for Si, in equilibrium with solid ScFeSi from the Materials Project, solid Sc₂FeSi₂ from the Materials Project and solid Sc₂Fe₃Si from the Materials Project. The heat would be −2.00 eV on Si2, 0.21 eV on Fe, 1.07 eV on Sc1 and 1.99 eV on Sc2, in the growth that favours each. So those differences needn't be site preferences. The P prefers the site of Si1 to that of Fe by 2.58 eV where the host is grown poorest in Si, and the site of Si1 to that of Fe by 2.50 eV where it is poorest in Fe or Sc. At saturation the heat on Si1 is 0.30 eV, with chemical potentials, counted from the elements at 0 K, of −2.58 eV for P and −0.99 eV for Si, in equilibrium with solid ScFeSi from the Materials Project, solid Sc₂FeSi₂ from the Materials Project and solid ScP from the Materials Project. The higher the heat at saturation, the less dissolves.", "With the P on Si1, relaxing moves the nearest atoms: 2 Fe by 0.03 Å inwards; 6 Sc by 0.02 Å inwards. The P stays on the site, and as nearest neighbours has 2 Fe at 2.43 Å and 6 Sc at 2.74 to 2.79 Å. By the cell's stress and the host's bulk modulus, each atom of P would shrink the crystal by 4.1 Å³, or 26% of a mean atom's volume. The P has next to no moment.", "On Si2 the P would change the volume by −3.9 Å³, and has 3 Fe at 2.24 to 2.28 Å, 1 Si at 2.50 Å and 1 Sc at 2.70 Å. On Fe it would change the volume by +0.7 Å³, ends 0.68 Å off the site, and has 3 Si at 2.31 to 2.45 Å and 3 Sc at 2.63 to 2.72 Å. On Sc1 it would change the volume by −0.1 Å³, ends 1.54 Å off the site, and has 2 Fe at 2.30 Å, 1 Si at 2.33 Å and 3 Sc at 2.64 Å. On Sc2 it would change the volume by +0.3 Å³, ends 0.95 Å off the site, and has 2 Si at 2.35 Å and 2 Sc at 2.70 to 2.76 Å.", "No site between the atoms was calculated. Each cell was relaxed again after the P had been pushed 0.3 Å off its place, so that no symmetry could hold it. That lowered the cell's energy by 1.21 eV for the lone P on Sc1, and the results above are for that form. A lower form may still have been missed. Zero-point motion and the entropy of vibrations are left out."]}, "run_times": {"this_property": ["Choice of a supercell: 2 s on 16 vCPUs (AMD EPYC).", "r²SCAN single point, 8 runs (spin-polarised): from 61 s (16 atoms, 720 k-points) to 11 min (80 atoms, 144 k-points) on 16 vCPUs, summing to 51 min.", "r²SCAN single point (80 atoms, 144 k-points, spin-polarised): 8.2 min on 32 vCPUs (AMD EPYC).", "r²SCAN relaxation in a fixed cell, 16 runs (80 atoms, 18 k-points, spin-polarised): from 2.4 min (4 steps) to 6.3 min (11 steps) on 16 vCPUs, summing to 60 min.", "Together these used 34 vCPU-hours.", "Its runs, timed or not, include those on the perfect crystal, but not any shared ones behind its elements' energies and its competing phases."]}}